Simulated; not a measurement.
{"material": "amorphous SiO₂/largely crystalline HfO₂ with an oxide layer of 50% Mo and 50% Zr", "family": "dipole layers between amorphous silica and largely crystalline hafnia", "design": {"dopant": "Zr", "codopant": "Mo", "share": 50}, "added_cations_1e14_per_cm2": {"Mo": 3.63, "Zr": 3.63}, "method": "Learned potentials made this structure. NEP89 quenched the two films, and PET-MAD relaxed them, and then, with every mass set to 25 u, melted the middle of the stack at 5000 K, held it at 3200 K for 4.5 ps, cooled it to 1400 K in 9 ps and then to 100 K, and relaxed it. r²SCAN at 500 eV (PAW, Γ point, dipole correction) then relaxed it for up to 12 steps, towards 0.12 eV/Å. Atoms tagged 0 stayed where the potentials put them, and those tagged 2 moved as one body. The undoped stacks' and crystalline oxides' values were calculated beforehand in the DFT code, with the same PAW files. A threshold shift is the vacuum step of a blank, which is the same stack with a layer of HfO₂, less this stack's.", "check_against_measurements": "This method missed its check: for six elements, differences between mean shifts were 0.32 V off, where 0.25 was allowed and predicting no change gives 0.44. That supports a large change's direction, and not its size. The other quantities are unchecked. No measured shift was compared for Mo. No measured shift was compared for Zr.", "limits": "There is no silicon channel, gate metal or fixed charge, and the layer was put at the interface by hand. The potentials have no explicit long-range electrostatics. PET-MAD's energies favour large dipoles more than r²SCAN's do, so it probably exaggerates differences between layers. The slab's free faces can set its gap. The melt's height is fixed by an assumed volume for each oxide, which the added thickness mostly repeats.", "note": "This is one small glass. Its step scatters from glass to glass by 0.6 to 1.2 V, depending on the layer, so only the mean of many is a prediction. A state's shares are as the DFT code divides it among the atoms, and another division would give other shares.", "zero_of_the_shifts": "The blank only adds HfO₂ to HfO₂, which should shift nothing, yet its vacuum step lies 0.26 ± 0.05 V from that of the stack with no layer, for an unknown cause. So the zero of these shifts is unsure by about that much, and those from the blank were mostly more negative than the measured ones. This layer's mean shift is negative from the blank and positive from the stack with no layer, so the calculation doesn't show which way it moves a threshold.", "threshold_shift_of_all_cells_V": {"mean": -0.153, "standard_error": 0.071, "cells": 123, "mean_from_the_stack_with_no_layer": 0.115}, "r2SCAN": {"vacuum_step_hafnia_less_silica_eV": -1.456, "slab_gap_eV": 1.973, "highest_filled_state_shares": {"Si": 0.0, "O": 0.94, "Hf": 0.05, "Mo": 0.0, "Zr": 0.0}, "lowest_empty_state_shares": {"Si": 0.0, "O": 0.37, "Hf": 0.03, "Mo": 0.59, "Zr": 0.01}, "threshold_shift_V": -0.017, "largest_force_left_eV_per_angstrom": 0.135, "dopants": {"Mo": {"effective_coordination_number": 4.15, "oxygen_bond_angstrom": 1.803, "share_of_its_oxygens_on_Si": 0.21, "share_of_its_oxygens_on_Hf": 0.37}, "Zr": {"effective_coordination_number": 5.22, "oxygen_bond_angstrom": 2.103, "share_of_its_oxygens_on_Si": 0.24, "share_of_its_oxygens_on_Hf": 0.62}}, "Si_O_Si_bridges": 43, "oxygens_on_one_Si": 10, "O_O_bonds": 0}, "structure_from_the_learned_potentials": {"cell_angstrom": [10.5, 10.5, 30.0], "elements": "Si Si O O O O O Si O O Si O O O Si O O O Si O O Si Si O O O O Si O O O O Si O Si O Si O Si O O O O O Si O Si Si Si O O Si Si O O O O O O Si O O O O O Si O Si Si O Si O O O O Hf O Hf Hf Hf O O O O O O Hf Hf Hf O O O Hf Hf Hf O O O O O Hf O O O O Hf Hf O O Hf O Hf O O O Hf Hf O O O Hf Hf O O Hf O Hf Hf O Hf O Hf O O O O O O O O O O O O Mo O O Mo O O O Mo O O O Zr O O Zr O O O Zr O O O O O Mo Zr O O", "tags": "0001110101000000110010010001101100011110110111111000000001011011000101102221221221121121121221121121222211112222121212121211112221221111111122221111111111111111111111111111", "positions_angstrom": [[7.484, 8.54, 6.23], [7.099, 0.85, 6.219], [1.597, 6.34, 5.888], [9.897, 5.93, 17.428], [4.963, 4.438, 11.996], [8.503, 9.814, 11.602], [4.735, 9.194, 8.897], [1.036, 10.071, 12.476], [6.748, 2.186, 5.352], [0.667, 0.357, 11.09], [2.865, 2.581, 6.355], [6.34, 3.605, 7.463], [8.898, 7.745, 6.277], [1.711, 3.65, 5.918], [1.023, 4.974, 6.529], [5.766, 0.5, 7.118], [3.334, 6.629, 11.891], [9.763, 5.195, 10.096], [5.43, 6.338, 5.994], [4.28, 2.982, 5.715], [7.058, 2.863, 11.494], [6.027, 9.98, 8.369], [9.657, 0.68, 8.049], [8.095, 1.244, 13.244], [5.428, 6.012, 7.609], [2.886, 7.628, 7.845], [1.308, 4.886, 8.131], [3.432, 4.984, 11.888], [1.321, 6.628, 10.348], [9.919, 5.189, 6.338], [6.856, 10.41, 9.699], [8.75, 3.604, 13.606], [6.574, 5.019, 8.246], [10.076, 2.051, 8.843], [5.82, 3.424, 5.922], [1.81, 2.355, 10.204], [8.69, 10.26, 13.117], [2.639, 4.483, 13.217], [2.208, 7.602, 11.263], [6.456, 7.503, 5.564], [4.686, 2.647, 10.068], [9.71, 2.465, 11.403], [7.07, 8.876, 7.778], [1.371, 8.493, 12.306], [5.781, 3.626, 10.861], [6.394, 4.718, 9.792], [8.403, 2.616, 12.383], [10.264, 4.38, 17.567], [8.162, 9.497, 10.079], [3.097, 2.569, 7.955], [2.08, 8.963, 5.759], [1.762, 10.338, 6.589], [2.645, 7.499, 6.24], [8.332, 1.097, 7.239], [2.472, 10.2, 8.033], [7.482, 9.965, 5.418], [10.321, 6.966, 8.288], [2.744, 8.756, 10.282], [4.007, 6.961, 5.551], [0.521, 5.836, 9.237], [2.297, 0.152, 13.339], [2.395, 1.121, 5.834], [9.37, 9.977, 9.103], [2.994, 4.497, 10.349], [0.201, 0.15, 6.918], [9.241, 6.435, 7.167], [7.943, 5.784, 7.858], [0.302, 1.816, 10.384], [3.154, 8.936, 8.767], [7.992, 7.861, 10.105], [3.143, 3.033, 9.569], [5.884, 4.93, 5.266], [5.571, 4.173, 22.717], [5.573, 7.674, 22.711], [8.099, 0.68, 22.912], [10.436, 7.378, 20.653], [8.096, 7.678, 22.908], [4.315, 0.673, 24.295], [2.831, 9.592, 19.032], [9.564, 4.176, 24.307], [2.845, 7.67, 22.902], [9.136, 0.532, 19.102], [1.414, 2.439, 21.009], [0.324, 0.686, 22.713], [3.686, 1.008, 19.029], [9.366, 2.556, 20.6], [4.316, 4.171, 24.3], [5.138, 0.825, 20.654], [5.277, 7.516, 20.632], [5.604, 2.425, 24.675], [8.962, 3.477, 17.961], [0.32, 4.174, 22.724], [9.565, 7.677, 24.296], [7.807, 2.325, 19.283], [0.062, 4.152, 20.721], [3.165, 2.419, 24.729], [2.566, 6.241, 17.28], [1.15, 9.122, 17.827], [0.356, 9.428, 24.658], [6.364, 8.183, 18.93], [1.733, 9.424, 23.19], [0.322, 7.672, 22.713], [2.849, 0.676, 22.904], [3.166, 9.421, 24.716], [6.554, 5.947, 21.067], [0.224, 0.868, 20.526], [2.584, 2.529, 18.379], [3.842, 9.362, 17.368], [8.415, 5.932, 24.728], [9.568, 0.677, 24.298], [5.575, 0.684, 22.715], [1.729, 2.424, 23.203], [0.221, 3.779, 16.127], [5.604, 9.424, 24.662], [4.198, 9.516, 20.678], [6.981, 5.926, 23.2], [0.761, 7.276, 16.883], [8.096, 4.177, 22.921], [1.213, 6.334, 15.158], [3.166, 5.926, 24.726], [5.262, 4.145, 20.598], [6.983, 9.428, 23.199], [8.249, 6.672, 15.267], [3.599, 4.072, 19.15], [5.233, 4.245, 16.99], [6.797, 2.435, 21.052], [4.313, 7.671, 24.29], [1.728, 5.921, 23.203], [8.417, 9.427, 24.727], [2.664, 5.9, 19.37], [0.355, 5.928, 24.674], [6.98, 2.427, 23.205], [1.468, 5.778, 21.102], [3.314, 3.282, 16.66], [1.222, 9.545, 20.812], [4.305, 0.616, 15.219], [1.538, 0.522, 16.058], [4.262, 2.5, 21.115], [3.68, 7.646, 19.147], [10.258, 10.21, 13.473], [8.417, 2.426, 24.734], [5.604, 5.925, 24.667], [0.356, 2.423, 24.677], [2.845, 4.172, 22.918], [7.968, 8.272, 15.662], [8.998, 8.626, 20.028], [6.797, 9.503, 21.06], [8.692, 6.428, 11.129], [9.119, 1.241, 16.084], [6.173, 3.491, 18.802], [6.246, 8.162, 16.116], [2.867, 10.247, 15.103], [4.088, 5.881, 20.854], [9.883, 8.672, 16.038], [0.986, 7.065, 19.062], [8.686, 3.069, 15.539], [8.137, 9.346, 17.485], [9.648, 7.128, 12.312], [10.225, 10.494, 17.208], [5.325, 5.967, 17.932], [0.948, 4.134, 18.746], [7.489, 5.669, 12.02], [2.465, 4.892, 15.197], [3.07, 8.472, 15.208], [9.399, 5.723, 20.597], [4.344, 5.552, 15.557], [6.596, 0.624, 19.087], [7.873, 9.269, 14.117], [7.572, 9.44, 19.268], [4.365, 7.437, 16.913], [1.066, 1.112, 18.66], [6.838, 3.565, 16.045]]}, "structure_after_r2SCAN": {"cell_angstrom": [10.5, 10.5, 30.0], "elements": "Si Si O O O O O Si O O Si O O O Si O O O Si O O Si Si O O O O Si O O O O Si O Si O Si O Si O O O O O Si O Si Si Si O O Si Si O O O O O O Si O O O O O Si O Si Si O Si O O O O Hf O Hf Hf Hf O O O O O O Hf Hf Hf O O O Hf Hf Hf O O O O O Hf O O O O Hf Hf O O Hf O Hf O O O Hf Hf O O O Hf Hf O O Hf O Hf Hf O Hf O Hf O O O O O O O O O O O O Mo O O Mo O O O Mo O O O Zr O O Zr O O O Zr O O O O O Mo Zr O O", "tags": "0001110101000000110010010001101100011110110111111000000001011011000101102221221221121121121221121121222211112222121212121211112221221111111122221111111111111111111111111111", "positions_angstrom": [[7.484, 8.54, 6.23], [7.099, 0.85, 6.219], [1.597, 6.34, 5.888], [9.702, 5.811, 16.94], [4.955, 4.42, 11.97], [8.518, 10.213, 11.537], [4.735, 9.194, 8.897], [1.072, 10.107, 12.457], [6.748, 2.186, 5.352], [0.724, 0.394, 11.06], [2.865, 2.581, 6.355], [6.34, 3.605, 7.463], [8.898, 7.745, 6.277], [1.711, 3.65, 5.918], [1.023, 4.974, 6.529], [5.766, 0.5, 7.118], [3.356, 6.647, 11.849], [9.726, 5.247, 10.113], [5.43, 6.338, 5.994], [4.28, 2.982, 5.715], [7.086, 2.866, 11.378], [6.027, 9.98, 8.369], [9.657, 0.68, 8.049], [8.233, 1.528, 13.298], [5.428, 6.012, 7.609], [2.886, 7.628, 7.845], [1.308, 4.886, 8.131], [3.446, 5.009, 11.757], [1.314, 6.616, 10.361], [9.919, 5.189, 6.338], [6.844, 10.473, 9.67], [8.744, 3.893, 13.364], [6.574, 5.019, 8.246], [10.076, 2.051, 8.843], [5.82, 3.424, 5.922], [1.838, 2.44, 10.2], [8.715, 10.476, 13.089], [2.499, 4.42, 12.928], [2.197, 7.612, 11.263], [6.456, 7.503, 5.564], [4.695, 2.619, 10.053], [9.788, 2.54, 11.348], [7.07, 8.876, 7.778], [1.325, 8.513, 12.271], [5.768, 3.624, 10.82], [6.363, 4.743, 9.784], [8.462, 2.805, 12.226], [10.157, 4.294, 17.099], [8.169, 9.627, 10.102], [3.097, 2.569, 7.955], [2.08, 8.963, 5.759], [1.762, 10.338, 6.589], [2.645, 7.499, 6.24], [8.332, 1.097, 7.239], [2.472, 10.2, 8.033], [7.482, 9.965, 5.418], [10.321, 6.966, 8.288], [2.732, 8.76, 10.276], [4.007, 6.961, 5.551], [0.505, 5.835, 9.244], [2.33, 0.15, 13.317], [2.395, 1.121, 5.834], [9.381, 9.978, 9.087], [3.104, 4.57, 10.187], [0.201, 0.15, 6.918], [9.241, 6.435, 7.167], [7.943, 5.784, 7.858], [0.356, 1.839, 10.35], [3.154, 8.936, 8.767], [8.019, 8.011, 10.23], [3.179, 3.054, 9.532], [5.884, 4.93, 5.266], [5.394, 4.17, 22.276], [5.396, 7.671, 22.269], [7.922, 0.677, 22.47], [10.258, 7.335, 20.212], [7.919, 7.675, 22.467], [4.138, 0.671, 23.853], [2.648, 9.615, 18.66], [9.387, 4.173, 23.865], [2.668, 7.668, 22.46], [8.992, 0.487, 18.685], [1.208, 2.428, 20.617], [0.147, 0.684, 22.271], [3.563, 1.014, 18.585], [9.194, 2.577, 20.093], [4.139, 4.169, 23.858], [4.999, 0.828, 20.206], [5.075, 7.475, 20.183], [5.428, 2.423, 24.233], [8.838, 3.369, 17.389], [0.143, 4.171, 22.282], [9.388, 7.674, 23.854], [7.634, 2.301, 18.806], [-0.095, 4.143, 20.287], [2.988, 2.417, 24.287], [2.353, 6.174, 16.821], [1.072, 9.02, 17.386], [0.179, 9.426, 24.216], [6.186, 8.158, 18.552], [1.556, 9.422, 22.748], [0.145, 7.67, 22.271], [2.672, 0.674, 22.462], [2.989, 9.419, 24.274], [6.363, 5.944, 20.621], [0.024, 0.859, 20.133], [2.423, 2.455, 17.844], [3.653, 9.411, 16.915], [8.238, 5.929, 24.286], [9.391, 0.675, 23.856], [5.398, 0.681, 22.274], [1.552, 2.421, 22.761], [0.297, 3.712, 15.727], [5.427, 9.422, 24.22], [4.049, 9.505, 20.238], [6.804, 5.923, 22.758], [0.514, 7.221, 16.441], [7.919, 4.174, 22.479], [1.029, 6.364, 14.714], [2.989, 5.924, 24.284], [5.077, 4.126, 20.135], [6.806, 9.426, 22.757], [8.079, 6.733, 14.886], [3.38, 3.99, 18.712], [5.086, 4.231, 16.509], [6.643, 2.404, 20.588], [4.136, 7.668, 23.848], [1.551, 5.918, 22.761], [8.24, 9.424, 24.285], [2.48, 5.856, 18.888], [0.178, 5.926, 24.232], [6.804, 2.425, 22.763], [1.305, 5.772, 20.658], [3.26, 3.253, 16.203], [1.082, 9.534, 20.374], [4.504, 0.564, 14.972], [1.698, 0.654, 15.953], [4.115, 2.487, 20.695], [3.455, 7.654, 18.68], [10.27, 10.295, 13.435], [8.24, 2.424, 24.292], [5.427, 5.922, 24.225], [0.18, 2.421, 24.235], [2.668, 4.17, 22.476], [7.762, 8.312, 15.328], [8.834, 8.586, 19.586], [6.66, 9.584, 20.627], [8.684, 6.51, 11.167], [9.082, 1.152, 15.74], [6.028, 3.492, 18.346], [6.031, 8.144, 15.72], [3.057, 10.216, 15.056], [3.898, 5.85, 20.373], [9.701, 8.678, 15.724], [0.748, 6.968, 18.597], [8.518, 2.96, 15.142], [7.882, 9.311, 17.075], [9.62, 7.149, 12.398], [10.241, 10.492, 16.825], [5.088, 5.925, 17.543], [0.775, 4.061, 18.323], [7.394, 5.805, 11.97], [2.233, 4.871, 14.866], [3.214, 8.43, 14.76], [9.215, 5.697, 20.2], [4.187, 5.545, 15.156], [6.44, 0.615, 18.607], [7.734, 9.47, 13.891], [7.405, 9.426, 18.851], [4.186, 7.391, 16.466], [0.968, 1.007, 18.346], [6.678, 3.443, 15.584]]}, "run_times": ["melt and quench of 2 cells with the learned potential PET-MAD, 64 runs (172 atoms): 2,144 to 6,633 s each on 4 vCPUs (AMD EPYC, Intel Xeon).", "r²SCAN relaxation, 127 runs (172 atoms): 118 to 975 s each on 16 vCPUs (AMD EPYC, Intel Xeon).", "HSE06 single point, 4 runs (172 atoms): 532 to 841 s each on 16 vCPUs (AMD EPYC)."]}